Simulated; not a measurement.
{"formula": "TaSiAs", "space_group": "P4/nmm", "property": "dilute substitutional solute", "of": {"solute": "Nb"}, "method": {"name": "r²SCAN supercell, relaxed in a fixed cell and corrected for its strain", "program": "dft", "known_error": "In pure non-magnetic metals, plain r²SCAN missed 22 measured heats of solution by 0.13 eV on average and up to 0.5, 32 changes of volume by 0.6 Å³ and up to 3.8, with transition metals' the worst, and 18 bindings with a vacancy by 0.07 eV and up to 0.2, and all three heats at saturation were 0.3 to 0.7 eV too high; no compound was checked."}, "notes": ["One atom of Nb took the place of one of Ta or As or Si in a supercell of 48 atoms that repeats every 9.9 Å, and the atoms were relaxed in the fixed cell. Each of three unlike sites was calculated.", "The values leave out spin–orbit coupling."], "structure": {"origin_choice": 2, "cell": {"a": 3.502, "c": 7.869}, "sites": [["Ta", "2c", 0.25, 0.25, 0.2546], ["Si", "2a", 0.75, 0.25, 0], ["As", "2c", 0.25, 0.25, 0.6126]], "relaxed_in": "r²SCAN", "starting_structure": "a measured one from the Crystallography Open Database"}, "values": {"replaces": "Ta", "heat_of_solution_from_its_element_eV": -1.69, "chemical_potential_of_the_replaced_atom_for_that_heat_from_its_element_eV": -1.39, "heat_of_solution_at_saturation_eV": 0.0, "change_of_volume_Å3_per_solute_atom": 0.2}, "ground_state": {"method": "r²SCAN", "program": "dft", "energy_above_hull_meV_per_atom": 0, "magnetic_order": "none"}, "notes_on_the_results": {"notes": ["Its heat of solution on Ta is −1.69 eV, counted from bcc Nb (space group Im-3m), so dissolving it gives off heat. That is for the growth of the host that favours the solute most, with a chemical potential, counted from the element at 0 K, of −1.39 eV for Ta, in equilibrium with solid SiAs (structure by analogy). The heat would be 2.63 eV on As and 2.73 eV on Si, in the growth that favours each. So those differences needn't be site preferences. The Nb prefers the site of Ta to that of Si by 4.65 eV where the host is grown poorest in Ta, the site of Ta to that of As by 3.87 eV where it is poorest in As, and the site of Ta to that of Si by 3.96 eV where it is poorest in Si. At saturation the heat on Ta is 0.00 eV, with chemical potentials, counted from the elements at 0 K, of −1.15 eV for Nb and −0.86 eV for Ta, in equilibrium with solid TaNbSi₂As₂ from OQMD. That heat depends on how stable solid TaNbSi₂As₂ really is, for which only a predicted structure was used. With little or no cost even then, it may dissolve far beyond the dilute limit, or form a compound that isn't listed.", "With the Nb on Ta, relaxing moves the nearest atoms: 4 Si by under 0.01 Å; 5 As by under 0.01 Å. The Nb stays on the site, and as nearest neighbours has 4 Si at 2.66 Å and 5 As at 2.69 to 2.82 Å. By the cell's stress and the host's bulk modulus, each atom of Nb would hardly change the crystal's volume, by 0.2 Å³. The Nb has next to no moment.", "On As the Nb would change the volume by +5.3 Å³, and has 5 Ta at 2.71 to 2.82 Å and 4 As at 2.86 Å. On Si it would change the volume by +11.3 Å³, and has 4 Si at 2.55 Å and 4 Ta at 2.72 Å.", "No site between the atoms was calculated. Each cell was relaxed again after the Nb had been pushed 0.3 Å off its place, so that no symmetry could hold it. That gained no more than 0.02 eV. A lower form may still have been missed. Zero-point motion and the entropy of vibrations are left out."]}, "run_times": {"this_property": ["Choice of a supercell: 2 s on 16 vCPUs (AMD EPYC).", "r²SCAN single point, 3 runs (6 atoms, 1,600 k-points): 12 to 14 s each on 4 vCPUs (AMD EPYC), summing to 39 s.", "r²SCAN single point, 6 runs (48 atoms): from 27 s (3×3×3 k-mesh, spin-polarised) to 52 s (200 k-points) on 16 vCPUs (AMD EPYC), summing to 4.0 min.", "r²SCAN relaxation in a fixed cell, 9 runs (48 atoms, 3×3×3 k-mesh): from 21 s (4 steps) to 87 s (5 steps) on 16 vCPUs, summing to 6.3 min.", "Together these used 2.8 vCPU-hours.", "Its runs, timed or not, include those on the perfect crystal, but not any shared ones behind its elements' energies and its competing phases."]}}